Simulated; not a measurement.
{"material": "amorphous Ti₃₈Al₃₁Nb₃₁ oxide", "family": "optical oxide films and glasses", "design": {"base": "Nb", "second": "Ti", "second_percent": 38, "third": "Al", "third_percent": 31, "fourth": null, "fourth_percent": 0}, "nominal_atomic_percent": {"Al": 10.33, "Nb": 10.33, "O": 66.67, "Ti": 12.67}, "method": "One cell of this glass, which learned potentials quenched from the melt and DFT then relaxed. One cell's values scatter about the glass's. Springs kept the hot anions from pairing. So fast a quench leaves more disorder than a real glass has, and the composition may really crystallise or unmix. VASP then calculated the cells in r²SCAN+rVV10 at one k-point, without spin. A cell counts as relaxed if no force is over 0.15 eV/Å. A learned potential proposes how the ions follow a strain or a field, and directions in which it slides are pinned. That can leave one cell's modulus a fifth too high. The moduli are Voigt's averages, an upper bound. Neighbours are counted within 1.32 times the cation's usual distance to its three nearest anions, and their means are over the cations. The mean bond length averages each kind of bond's median. The formation energy is from the elements' crystals and molecules, whose runs had their own cutoff and k-meshes, with no correction. The electrons' responses are plain r²SCAN's. The spectrum is of independent electrons on a finer mesh, with the empty bands raised by HSE06's shift. Tauc's line is fitted where α is 30,000 to 200,000 per cm, and no gap is given where it ends well below the cells' lowest transitions. The index is at 633 nm, from ε∞ in a finite field, with that spectrum's dispersion.", "check_against_measurements": {"summary": "Against measurements on dense films and bulk glasses of oxides and oxynitrides, this method's mean error, and its root-mean-square error in a change, were: density 1% low and 5% (45 cases); Young's modulus 18% low and 21% (29 cases); index 1% high and 3% (34 cases); dielectric constant κ 3% low and 37% (76 cases); Tauc gap 13% low and 23% (31 cases, and 1 with no value). Over amorphous materials of all sorts, they were 1% high and 2% for 50 bond lengths, and 1% high and 13% for 53 coordination numbers. No formation energy or thermal conductivity was compared.", "properties": {"density": {"bar": "met", "least_change_taken_as_resolved": "12%"}, "Young's modulus": {"bar": "missed, with an error in a change of 21% (23% among films), against a bar of 11% and 64% for predicting no change", "least_change_taken_as_resolved": "26%"}, "refractive index": {"bar": "missed, with an error in a change of 4.1% among films, against a bar of 3.5% and 19% for predicting no change", "least_change_taken_as_resolved": "7%"}, "dielectric constant κ": {"bar": "missed, with an error in a change of 37% (45% among films), against a bar of 15% and 90% for predicting no change", "least_change_taken_as_resolved": "57%"}, "Tauc gap": {"bar": "missed, with an error in a change of 23%, against a bar of 9% and 39% for predicting no change", "least_change_taken_as_resolved": "26%"}, "mean bond length": {"bar": "missed, with an error in a change of 2.7% among films, against a bar of 2% and 22% for predicting no change", "least_change_taken_as_resolved": "4%"}, "mean coordination number": {"bar": "missed, with an error in a change of 13% (15% among films), against a bar of 10% and 69% for predicting no change", "least_change_taken_as_resolved": "17%"}}}, "atoms_in_the_cell": {"Al": 10, "Nb": 10, "O": 64, "Ti": 12}, "density_g_per_cm3": 4.203, "youngs_modulus_gpa": 115.792, "mean_coordination": 5.375, "mean_bond_length_angstrom": 1.914, "formation_energy_ev_per_atom": -3.112, "static_dielectric_constant": 21.597, "refractive_index": 2.183, "tauc_gap_ev": 4.086, "bulk_modulus_gpa": 80.656, "shear_modulus_gpa": 45.923, "electronic_dielectric_constant": 4.537, "hse06_gap_between_levels_at_gamma_ev": 4.101, "failures": [], "structure_from_the_learned_potential": {"cubic_cell_side_angstrom": 10.344, "positions_angstrom": {"Al": [[5.878, 3.817, 1.787], [5.271, 0.215, 7.331], [0.597, 3.833, 1.231], [9.449, 0.216, 2.272], [6.478, 4.37, 9.373], [8.105, 6.368, 7.671], [3.455, 9.285, 4.875], [6.915, 9.182, 8.818], [10.021, 1.722, 6.48], [1.843, 6.976, 8.23]], "Nb": [[3.306, 4.083, 9.159], [8.52, 2.245, 9.832], [0.32, 7.321, 1.333], [2.26, 1.672, 2.925], [5.065, 8.459, 1.892], [7.457, 6.701, 0.659], [4.914, 7.074, 6.866], [8.641, 3.991, 4.038], [4.604, 0.905, 0.233], [2.904, 1.682, 6.25]], "O": [[1.863, 8.475, 5.05], [9.736, 7.82, 5.306], [5.734, 0.319, 9.108], [4.8, 2.002, 6.936], [3.5, 4.629, 0.538], [4.079, 9.158, 0.349], [8.29, 8.094, 8.006], [7.64, 5.74, 9.273], [2.925, 0.435, 9.346], [6.84, 2.967, 0.166], [9.453, 0.153, 5.752], [7.162, 3.234, 2.915], [9.293, 7.746, 10.303], [8.342, 10.287, 9.066], [5.024, 2.23, 1.877], [8.54, 2.718, 5.614], [0.093, 5.032, 4.987], [0.302, 7.03, 3.235], [3.789, 10.224, 6.398], [8.075, 5.738, 4.173], [7.478, 8.654, 4.606], [4.336, 2.489, 9.729], [5.957, 0.814, 4.344], [8.885, 6.321, 1.818], [6.021, 3.797, 5.303], [0.574, 10.251, 9.819], [4.922, 4.797, 8.625], [4.738, 4.684, 2.919], [5.784, 8.82, 7.493], [6.615, 6.268, 6.809], [1.379, 8.88, 1.711], [6.002, 10.331, 1.529], [1.47, 2.775, 10.252], [3.324, 2.861, 4.742], [7.237, 3.246, 8.12], [9.486, 3.638, 0.114], [1.167, 5.583, 1.252], [3.531, 7.374, 8.114], [0.553, 1.096, 2.74], [4.229, 9.256, 3.261], [6.625, 7.438, 2.353], [2.944, 0.749, 1.491], [1.505, 6.313, 6.552], [2.669, 5.65, 3.994], [2.505, 2.663, 7.902], [4.494, 7.88, 5.305], [6.551, 8.181, 10.259], [4.056, 5.365, 6.218], [9.824, 3.724, 2.716], [1.542, 7.667, 9.923], [3.81, 7.008, 1.785], [6.204, 5.234, 0.769], [2.04, 3.461, 2.385], [9.849, 2.022, 8.275], [1.263, 0.618, 6.922], [8.227, 0.763, 3.417], [0.917, 2.908, 6.021], [9.218, 8.826, 2.381], [2.546, 0.588, 4.502], [1.771, 5.135, 8.567], [9.416, 5.228, 7.4], [0.618, 8.396, 7.715], [8.821, 1.147, 0.921], [6.929, 0.71, 6.668]], "Ti": [[1.213, 6.494, 4.732], [6.492, 1.324, 2.781], [8.659, 7.516, 3.687], [0.597, 4.656, 6.795], [1.354, 1.494, 9.005], [3.118, 5.398, 2.174], [4.337, 4.417, 4.782], [9.641, 9.01, 9.0], [0.451, 9.115, 6.023], [2.202, 9.327, 0.132], [7.636, 10.344, 5.049], [6.64, 2.639, 6.535]]}}, "structure_relaxed_by_dft": {"cubic_cell_side_angstrom": 10.338, "positions_angstrom": {"Al": [[5.891, 3.806, 1.777], [5.246, 0.235, 7.328], [0.578, 3.822, 1.226], [9.443, 0.222, 2.275], [6.507, 4.38, 9.388], [8.11, 6.388, 7.655], [3.436, 9.282, 4.864], [6.903, 9.199, 8.807], [10.023, 1.706, 6.479], [1.843, 6.957, 8.235]], "Nb": [[3.348, 4.107, 9.115], [8.502, 2.22, 9.816], [0.325, 7.309, 1.323], [2.267, 1.678, 2.911], [5.053, 8.441, 1.893], [7.461, 6.718, 0.653], [4.91, 7.071, 6.868], [8.636, 3.975, 4.041], [4.6, 0.918, 0.241], [2.886, 1.695, 6.233]], "O": [[1.849, 8.467, 5.042], [9.725, 7.786, 5.319], [5.725, 0.343, 9.102], [4.777, 2.023, 6.934], [3.494, 4.677, 0.501], [4.084, 9.147, 0.337], [8.283, 8.118, 7.998], [7.657, 5.759, 9.264], [2.934, 0.429, 9.338], [6.81, 2.947, 0.173], [9.445, 0.135, 5.774], [7.167, 3.23, 2.915], [9.29, 7.764, 10.297], [8.33, 10.314, 9.052], [5.014, 2.225, 1.882], [8.546, 2.698, 5.633], [0.099, 5.002, 5.001], [0.286, 7.013, 3.241], [3.776, 10.23, 6.383], [8.078, 5.722, 4.163], [7.48, 8.666, 4.601], [4.296, 2.512, 9.734], [5.949, 0.817, 4.328], [8.887, 6.315, 1.811], [6.047, 3.794, 5.287], [0.577, 10.239, 9.81], [4.974, 4.816, 8.606], [4.739, 4.665, 2.903], [5.764, 8.831, 7.489], [6.625, 6.284, 6.788], [1.379, 8.868, 1.727], [6.0, 10.321, 1.522], [1.426, 2.739, 10.272], [3.333, 2.865, 4.73], [7.259, 3.245, 8.137], [9.448, 3.629, 0.118], [1.144, 5.569, 1.249], [3.535, 7.344, 8.127], [0.558, 1.105, 2.716], [4.238, 9.263, 3.267], [6.623, 7.424, 2.363], [2.946, 0.727, 1.482], [1.505, 6.288, 6.552], [2.668, 5.649, 3.987], [2.479, 2.693, 7.894], [4.453, 7.861, 5.313], [6.554, 8.195, 10.248], [4.052, 5.339, 6.228], [9.825, 3.711, 2.722], [1.549, 7.652, 9.934], [3.794, 7.01, 1.805], [6.217, 5.229, 0.765], [2.055, 3.47, 2.371], [9.852, 2.034, 8.264], [1.266, 0.609, 6.946], [8.241, 0.776, 3.44], [0.938, 2.862, 5.967], [9.202, 8.825, 2.38], [2.523, 0.591, 4.496], [1.768, 5.132, 8.575], [9.42, 5.248, 7.4], [0.625, 8.371, 7.723], [8.791, 1.138, 0.936], [6.904, 0.73, 6.669]], "Ti": [[1.207, 6.481, 4.727], [6.506, 1.312, 2.762], [8.649, 7.503, 3.671], [0.601, 4.632, 6.799], [1.368, 1.493, 9.0], [3.119, 5.371, 2.169], [4.356, 4.418, 4.777], [9.633, 9.028, 8.99], [0.438, 9.084, 6.029], [2.213, 9.316, 0.148], [7.626, 0.008, 5.056], [6.65, 2.655, 6.542]]}}, "run_times": ["melt and quench on the learned potential PET-MAD-S 1.6 (with VASP's single points, to correct its pressure), 6 runs (96 to 99 atoms): 5,397 to 7,299 s each on 4 vCPUs (AMD EPYC).", "r²SCAN+rVV10 relaxation in VASP, 6 runs (96 to 99 atoms): 328 to 7,031 s each on 16 vCPUs (AMD EPYC, Intel Xeon).", "r²SCAN response to a field in VASP, 4 runs (96 to 99 atoms): 1,246 to 2,293 s each on 16 vCPUs (AMD EPYC, Intel Xeon).", "r²SCAN+rVV10 force constants in VASP, 4 runs (96 to 99 atoms): 734 to 911 s each on 16 vCPUs (AMD EPYC, Intel Xeon).", "r²SCAN+rVV10 elastic constants in VASP, 6 runs (96 to 99 atoms): 811 to 1,791 s each on 16 vCPUs (AMD EPYC, Intel Xeon).", "HSE06 levels in VASP, 4 runs (96 to 99 atoms): 226 to 263 s each on 16 vCPUs (AMD EPYC, Intel Xeon).", "r²SCAN optical spectrum in VASP, 4 runs (96 to 99 atoms): 697 to 1,377 s each on 16 vCPUs (AMD EPYC)."]}